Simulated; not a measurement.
{"formula": "BaAu2Zn4", "space_group": "Pnma", "property": "plasma frequency and Fermi velocity", "method": {"name": "r²SCAN", "program": "The DFT code and BoltzTraP2 26.3.1", "known_error": "In our tests on 28 metals, its plasma frequencies missed the measured ones by 13% in the median and were mostly too high, most of all in the magnets Fe and FeSn, at 1.7 and 2.6 times the measured."}, "notes": ["BoltzTraP2 interpolated the bands from 1204 irreducible k-points. The sums over the Fermi surface are at 300 K, without spin–orbit coupling. The plasma frequency is Drude's, unscreened. All electrons are taken to have one mean free path λ, which isn't calculated. Correlations that make electrons heavier are left out."], "structure": {"cell": {"a": 17.29, "b": 4.4, "c": 7.569}, "sites": [["Ba", "4c", 0.1108, 0.25, 0.0097], ["Au", "4c", 0.2385, 0.25, 0.5244], ["Au", "4c", 0.4622, 0.25, 0.8161], ["Zn", "4c", 0.0912, 0.25, 0.4848], ["Zn", "4c", 0.2991, 0.25, 0.2041], ["Zn", "4c", 0.3073, 0.25, 0.8408], ["Zn", "4c", 0.4495, 0.25, 0.1824]], "relaxed_in": "r²SCAN", "starting_structure": "a calculated one from the Alexandria database"}, "values": {"plasma_frequency_eV": 3.71, "rms_fermi_velocity_1e5_m_per_s": 5.48, "resistivity_times_mean_free_path_1e-16_ohm_m2": 21.3, "lowest_plasma_frequency_eV": 2.7, "highest_plasma_frequency_eV": 4.91, "resistivity_times_mean_free_path_along_best_axis_1e-16_ohm_m2": 12.5, "resistivity_times_mean_free_path_along_worst_axis_1e-16_ohm_m2": 39.7}, "ground_state": {"method": "r²SCAN", "program": "dft", "energy_above_hull_meV_per_atom": 45, "magnetic_order": "none"}, "notes_on_the_results": {"notes": ["The plasma frequency is 4.91 eV along b, 3.13 along a and 2.70 along c, with a root mean square of 3.71. On their own k-mesh, these sums have 0.36 states per eV and atom at the Fermi level.", "The resistivity times λ is 12.5 × 10⁻¹⁶ Ω m² along b, 28.2 along a and 39.7 along c, with a harmonic mean of 21.3."]}, "run_times": {"this_property": ["r²SCAN single point with band energies, 10 runs (28 atoms, 84 k-points): from 55 s (bands at 36 k-points) to 4.2 min (bands at 320 k-points) on 16 vCPUs, summing to 24 min.", "BoltzTraP2, band interpolation and Boltzmann transport, 5 runs (28 atoms): from 3 s (15 bands, 36 irreducible k-points) to 16 s (16 bands, 1,204 irreducible k-points) on 4 vCPUs (AMD EPYC), summing to 36 s.", "Together these used 6.4 vCPU-hours."]}}